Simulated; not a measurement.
{"series": "The ions of MoX3, in the gas", "what_changes": "the ligand X", "about": "These values are gathered from the members' own records, and the series may have further members that aren't given here. A pair of members is compared in the methods that have both. The methods disagree on it if two put it in opposite orders, each by more than any stated margin, and it's otherwise too close to tell if one is within that margin. Signs are counted likewise. A percentage is null where the mean size is within the margin. Agreement between methods doesn't show that they're right.", "quantities": [{"quantity": "the vertical ionisation energy, in eV", "methods_and_checks": ["Single points in PySCF, in a triple-zeta basis with diffuse functions (quadruple zeta for CCSD(T)), on ωB97X-D3(BJ) structures, with a shared spin–orbit shift and, unless the value is vertical, zero-point energy. A member may never have been made. The check that follows covers only the members that are marked as within it. On 24 measured vertical ionisation energies of transition metals' compounds (d⁰ and d¹⁰ halides and oxides, metallocenes and two carbonyls), ωB97M-V is off by a mean of 0.22 eV (2.3%), which passes the limit of 5% that was set beforehand, as do its trends."], "members": [{"member": "Mo(allyl)3 (X = allyl, allyl)", "ωB97M-V": 6.89, "PBE0-D3(BJ)": 6.86, "r²SCAN-D4": 6.86, "B2GP-PLYP-D3(BJ)": 7.04}, {"member": "MoH3 (X = H)", "ωB97M-V": 8.85, "PBE0-D3(BJ)": 8.93, "r²SCAN-D4": 8.95, "B2GP-PLYP-D3(BJ)": 8.87, "CCSD(T)": 8.86}, {"member": "MoMe3 (X = Me)", "ωB97M-V": 7.64, "PBE0-D3(BJ)": 7.64, "r²SCAN-D4": 7.59, "B2GP-PLYP-D3(BJ)": 7.62, "CCSD(T)": 7.72}, {"member": "MoF3 (X = F)", "ωB97M-V": 9.95, "PBE0-D3(BJ)": 9.96, "r²SCAN-D4": 9.66, "B2GP-PLYP-D3(BJ)": 9.86, "CCSD(T)": 9.92}, {"member": "MoCl3 (X = Cl)", "ωB97M-V": 9.31, "PBE0-D3(BJ)": 9.18, "r²SCAN-D4": 8.9, "B2GP-PLYP-D3(BJ)": 9.03, "CCSD(T)": 9.13}, {"member": "MoBr3 (X = Br)", "ωB97M-V": 9.0, "PBE0-D3(BJ)": 8.78, "r²SCAN-D4": 8.51, "B2GP-PLYP-D3(BJ)": 8.56, "CCSD(T)": 8.72}, {"member": "MoI3 (X = I)", "note": "ωB97M-V is 0.43 eV from CCSD(T) for this value, so the main value is unsure. In the reference determinant of B2GP-PLYP-D3(BJ), MoI3⁺ at the neutral's structure is a mixture of spins (⟨S²⟩ is 2.18, against 2.00 for a pure triplet), which makes B2GP-PLYP-D3(BJ) less sure.", "ωB97M-V": 8.52, "PBE0-D3(BJ)": 8.21, "r²SCAN-D4": 7.96, "B2GP-PLYP-D3(BJ)": 7.92, "CCSD(T)": 8.09}, {"member": "Mo(NH2)3 (X = NH2, amido)", "ωB97M-V": 8.08, "PBE0-D3(BJ)": 8.07, "r²SCAN-D4": 7.98, "B2GP-PLYP-D3(BJ)": 8.05, "CCSD(T)": 8.17}, {"member": "Mo(NMe2)3 (X = NMe2, dimethylamido)", "note": "In r²SCAN-D4, Mo(NMe2)3⁺ at the neutral's structure slid away from the electronic state that it started in.", "ωB97M-V": 7.18, "PBE0-D3(BJ)": 7.1, "r²SCAN-D4": 6.55, "B2GP-PLYP-D3(BJ)": 7.04}, {"member": "Mo(OH)3 (X = OH, hydroxo)", "ωB97M-V": 8.4, "PBE0-D3(BJ)": 8.37, "r²SCAN-D4": 8.14, "B2GP-PLYP-D3(BJ)": 8.31, "CCSD(T)": 8.4}, {"member": "Mo(OMe)3 (X = OMe, methoxo)", "ωB97M-V": 7.74, "PBE0-D3(BJ)": 7.67, "r²SCAN-D4": 7.42, "B2GP-PLYP-D3(BJ)": 7.49, "CCSD(T)": 7.61}, {"member": "Mo(O2CH)3 (X = O2CH, formato)", "ωB97M-V": 8.87, "PBE0-D3(BJ)": 8.78, "r²SCAN-D4": 8.57, "B2GP-PLYP-D3(BJ)": 8.79}, {"member": "Mo(OAc)3 (X = OAc, acetato)", "ωB97M-V": 8.12, "PBE0-D3(BJ)": 7.99, "r²SCAN-D4": 7.77, "B2GP-PLYP-D3(BJ)": 8.03}, {"member": "Mo(acac)3 (X = acac, acetylacetonato)", "ωB97M-V": 6.43, "PBE0-D3(BJ)": 6.28, "r²SCAN-D4": 6.08, "B2GP-PLYP-D3(BJ)": 6.3}], "agreement": {"margin": 0.05, "all methods": {"on_each_member's_sign": {"agree": 14, "disagree": 0}, "on_each_pair's_order": {"agree": 81, "disagree": 7, "too_close_to_tell": 3}}, "PBE0-D3(BJ) against ωB97M-V": {"on_each_member's_sign": {"agree": 14, "disagree": 0}, "on_each_pair's_order": {"agree": 85, "disagree": 2, "too_close_to_tell": 4}, "mean_difference": -0.0829, "mean_absolute_difference_as_percent_of_the_mean_size": 1.2, "mean_absolute_difference_in_changes_between_members_as_percent_of_their_mean_size": 10.0}, "r²SCAN-D4 against ωB97M-V": {"on_each_member's_sign": {"agree": 14, "disagree": 0}, "on_each_pair's_order": {"agree": 82, "disagree": 5, "too_close_to_tell": 4}, "mean_difference": -0.289, "mean_absolute_difference_as_percent_of_the_mean_size": 3.7, "mean_absolute_difference_in_changes_between_members_as_percent_of_their_mean_size": 21.1}, "B2GP-PLYP-D3(BJ) against ωB97M-V": {"on_each_member's_sign": {"agree": 14, "disagree": 0}, "on_each_pair's_order": {"agree": 82, "disagree": 6, "too_close_to_tell": 3}, "mean_difference": -0.148, "mean_absolute_difference_as_percent_of_the_mean_size": 2.1, "mean_absolute_difference_in_changes_between_members_as_percent_of_their_mean_size": 18.3}, "CCSD(T) against ωB97M-V": {"on_each_member's_sign": {"agree": 9, "disagree": 0}, "on_each_pair's_order": {"agree": 32, "disagree": 4}, "mean_difference": -0.0967, "mean_absolute_difference_as_percent_of_the_mean_size": 1.6, "mean_absolute_difference_in_changes_between_members_as_percent_of_their_mean_size": 22.6}}}, {"quantity": "the adiabatic ionisation energy, in eV", "methods_and_checks": ["Single points in PySCF, in a triple-zeta basis with diffuse functions (quadruple zeta for CCSD(T)), on ωB97X-D3(BJ) structures, with a shared spin–orbit shift and, unless the value is vertical, zero-point energy. A member may never have been made. Each ion has the lowest form that any start reached. Other isomers weren't searched for, and may lie lower. The check that follows covers only the members that are marked as within it. On 23 measured adiabatic ionisation energies of transition metals' compounds (small oxides, carbonyls, Cp compounds and three monofluorides), ωB97M-V is off by a mean of 0.22 eV (2.9%), which passes the limit of 5% that was set beforehand, as do its trends."], "members": [{"member": "Mo(allyl)3 (X = allyl, allyl)", "note": "The triplet of Mo(allyl)3⁺ lies too close to its singlet to be sure of its spin.", "ωB97M-V": 6.38, "PBE0-D3(BJ)": 6.36, "r²SCAN-D4": 6.33, "B2GP-PLYP-D3(BJ)": 6.21}, {"member": "MoH3 (X = H)", "note": "MoH3⁺ has 1 new H–H contact at a bonding distance (0.78 Å). So this value isn't comparable with an intact ion's.", "ωB97M-V": 7.5, "PBE0-D3(BJ)": 7.54, "r²SCAN-D4": 7.73, "B2GP-PLYP-D3(BJ)": 7.45, "CCSD(T)": 7.48}, {"member": "MoMe3 (X = Me)", "ωB97M-V": 7.43, "PBE0-D3(BJ)": 7.43, "r²SCAN-D4": 7.39, "B2GP-PLYP-D3(BJ)": 7.4, "CCSD(T)": 7.5}, {"member": "MoF3 (X = F)", "ωB97M-V": 9.54, "PBE0-D3(BJ)": 9.53, "r²SCAN-D4": 9.31, "B2GP-PLYP-D3(BJ)": 9.49, "CCSD(T)": 9.55}, {"member": "MoCl3 (X = Cl)", "ωB97M-V": 9.11, "PBE0-D3(BJ)": 8.98, "r²SCAN-D4": 8.77, "B2GP-PLYP-D3(BJ)": 8.86, "CCSD(T)": 8.98}, {"member": "MoBr3 (X = Br)", "ωB97M-V": 8.84, "PBE0-D3(BJ)": 8.64, "r²SCAN-D4": 8.44, "B2GP-PLYP-D3(BJ)": 8.45, "CCSD(T)": 8.64}, {"member": "MoI3 (X = I)", "ωB97M-V": 8.49, "PBE0-D3(BJ)": 8.22, "r²SCAN-D4": 8.04, "B2GP-PLYP-D3(BJ)": 7.92, "CCSD(T)": 8.15}, {"member": "Mo(NH2)3 (X = NH2, amido)", "ωB97M-V": 6.74, "PBE0-D3(BJ)": 6.67, "r²SCAN-D4": 6.5, "B2GP-PLYP-D3(BJ)": 6.61, "CCSD(T)": 6.73}, {"member": "Mo(NMe2)3 (X = NMe2, dimethylamido)", "note": "The singlet of Mo(NMe2)3⁺ lies too close to its triplet to be sure of its spin.", "ωB97M-V": 5.76, "PBE0-D3(BJ)": 5.66, "r²SCAN-D4": 5.46, "B2GP-PLYP-D3(BJ)": 5.49}, {"member": "Mo(OH)3 (X = OH, hydroxo)", "note": "The singlet of Mo(OH)3⁺ lies too close to its triplet to be sure of its spin.", "ωB97M-V": 7.51, "PBE0-D3(BJ)": 7.5, "r²SCAN-D4": 7.37, "B2GP-PLYP-D3(BJ)": 7.42, "CCSD(T)": 7.53}, {"member": "Mo(OMe)3 (X = OMe, methoxo)", "note": "The methods disagree on the spin of Mo(OMe)3⁺: the triplet is lower in PBE0-D3(BJ) and r²SCAN-D4, by up to 0.05 eV. The relaxed Mo(OMe)3⁺ is taken as the singlet in every method.", "ωB97M-V": 6.42, "PBE0-D3(BJ)": 6.6, "r²SCAN-D4": 6.47, "B2GP-PLYP-D3(BJ)": 6.19, "CCSD(T)": 6.27}, {"member": "Mo(O2CH)3 (X = O2CH, formato)", "ωB97M-V": 8.11, "PBE0-D3(BJ)": 8.03, "r²SCAN-D4": 7.89, "B2GP-PLYP-D3(BJ)": 8.05}, {"member": "Mo(OAc)3 (X = OAc, acetato)", "ωB97M-V": 7.25, "PBE0-D3(BJ)": 7.12, "r²SCAN-D4": 6.96, "B2GP-PLYP-D3(BJ)": 7.17}, {"member": "Mo(acac)3 (X = acac, acetylacetonato)", "ωB97M-V": 5.77, "PBE0-D3(BJ)": 5.67, "r²SCAN-D4": 5.49, "B2GP-PLYP-D3(BJ)": 5.68}], "agreement": {"margin": 0.05, "all methods": {"on_each_member's_sign": {"agree": 14, "disagree": 0}, "on_each_pair's_order": {"agree": 84, "disagree": 1, "too_close_to_tell": 6}}, "PBE0-D3(BJ) against ωB97M-V": {"on_each_member's_sign": {"agree": 14, "disagree": 0}, "on_each_pair's_order": {"agree": 88, "disagree": 0, "too_close_to_tell": 3}, "mean_difference": -0.0643, "mean_absolute_difference_as_percent_of_the_mean_size": 1.3, "mean_absolute_difference_in_changes_between_members_as_percent_of_their_mean_size": 8.6}, "r²SCAN-D4 against ωB97M-V": {"on_each_member's_sign": {"agree": 14, "disagree": 0}, "on_each_pair's_order": {"agree": 86, "disagree": 0, "too_close_to_tell": 5}, "mean_difference": -0.193, "mean_absolute_difference_as_percent_of_the_mean_size": 3.1, "mean_absolute_difference_in_changes_between_members_as_percent_of_their_mean_size": 14.7}, "B2GP-PLYP-D3(BJ) against ωB97M-V": {"on_each_member's_sign": {"agree": 14, "disagree": 0}, "on_each_pair's_order": {"agree": 85, "disagree": 1, "too_close_to_tell": 5}, "mean_difference": -0.176, "mean_absolute_difference_as_percent_of_the_mean_size": 2.3, "mean_absolute_difference_in_changes_between_members_as_percent_of_their_mean_size": 11.6}, "CCSD(T) against ωB97M-V": {"on_each_member's_sign": {"agree": 9, "disagree": 0}, "on_each_pair's_order": {"agree": 33, "disagree": 0, "too_close_to_tell": 3}, "mean_difference": -0.0833, "mean_absolute_difference_as_percent_of_the_mean_size": 1.3, "mean_absolute_difference_in_changes_between_members_as_percent_of_their_mean_size": 11.7}}}, {"quantity": "the adiabatic electron affinity, in eV", "methods_and_checks": ["Single points in PySCF, in a triple-zeta basis with diffuse functions (quadruple zeta for CCSD(T)), on ωB97X-D3(BJ) structures, with a shared spin–orbit shift and, unless the value is vertical, zero-point energy. A member may never have been made. Each ion has the lowest form that any start reached. Other isomers weren't searched for, and may lie lower. The check that follows covers only the members that are marked as within it. On 36 measured adiabatic electron affinities of transition metals' compounds (mostly oxides and carbonyls, with only two halides), ωB97M-V is off by a mean of 0.20 eV (9.8%), which passes the limit of 12% that was set beforehand, as do its trends."], "members": [{"member": "Mo(allyl)3 (X = allyl, allyl)", "ωB97M-V": 1.27, "PBE0-D3(BJ)": 1.29, "r²SCAN-D4": 1.32, "B2GP-PLYP-D3(BJ)": 1.53}, {"member": "MoH3 (X = H)", "ωB97M-V": 1.15, "PBE0-D3(BJ)": 1.11, "r²SCAN-D4": 1.07, "B2GP-PLYP-D3(BJ)": 1.06, "CCSD(T)": 1.21}, {"member": "MoMe3 (X = Me)", "note": "The methods disagree on the spin of MoMe3⁻: the triplet is lower in r²SCAN-D4, by up to 0.08 eV. The relaxed MoMe3⁻ is taken as the quintet in every method.", "ωB97M-V": 0.36, "PBE0-D3(BJ)": 0.26, "r²SCAN-D4": 0.15, "B2GP-PLYP-D3(BJ)": 0.27, "CCSD(T)": 0.45}, {"member": "MoF3 (X = F)", "note": "The triplet of MoF3⁻ lies too close to its quintet to be sure of its spin.", "ωB97M-V": 1.19, "PBE0-D3(BJ)": 1.2, "r²SCAN-D4": 1.17, "B2GP-PLYP-D3(BJ)": 1.22, "CCSD(T)": 1.28}, {"member": "MoCl3 (X = Cl)", "ωB97M-V": 2.52, "PBE0-D3(BJ)": 2.4, "r²SCAN-D4": 2.31, "B2GP-PLYP-D3(BJ)": 2.39, "CCSD(T)": 2.48}, {"member": "MoBr3 (X = Br)", "ωB97M-V": 2.79, "PBE0-D3(BJ)": 2.63, "r²SCAN-D4": 2.53, "B2GP-PLYP-D3(BJ)": 2.58, "CCSD(T)": 2.74}, {"member": "MoI3 (X = I)", "ωB97M-V": 3.15, "PBE0-D3(BJ)": 2.94, "r²SCAN-D4": 2.82, "B2GP-PLYP-D3(BJ)": 2.81, "CCSD(T)": 2.97}, {"member": "Mo(NH2)3 (X = NH2, amido)", "note": "In the reference determinant of CCSD(T), Mo(NH2)3⁻ is a mixture of spins (⟨S²⟩ is 2.49, against 2.00 for a pure triplet), which makes CCSD(T) and B2GP-PLYP-D3(BJ) less sure.", "ωB97M-V": 0.27, "PBE0-D3(BJ)": 0.19, "r²SCAN-D4": 0.25, "B2GP-PLYP-D3(BJ)": 0.15, "CCSD(T)": 0.38}, {"member": "Mo(NMe2)3 (X = NMe2, dimethylamido)", "note": "In the reference determinant of B2GP-PLYP-D3(BJ), Mo(NMe2)3⁻ is a mixture of spins (⟨S²⟩ is 2.89, against 2.00 for a pure triplet), which makes B2GP-PLYP-D3(BJ) less sure. In B2GP-PLYP-D3(BJ), Mo(NMe2)3⁻ slid away from the electronic state that it started in.", "ωB97M-V": 0.24, "PBE0-D3(BJ)": 0.13, "r²SCAN-D4": 0.2, "B2GP-PLYP-D3(BJ)": -0.08}, {"member": "Mo(OH)3 (X = OH, hydroxo)", "note": "In the reference determinant of CCSD(T), Mo(OH)3⁻ is a mixture of spins (⟨S²⟩ is 2.20, against 2.00 for a pure triplet), which makes CCSD(T) and B2GP-PLYP-D3(BJ) less sure.", "ωB97M-V": 0.73, "PBE0-D3(BJ)": 0.65, "r²SCAN-D4": 0.72, "B2GP-PLYP-D3(BJ)": 0.68, "CCSD(T)": 0.85}, {"member": "Mo(OMe)3 (X = OMe, methoxo)", "ωB97M-V": 0.43, "PBE0-D3(BJ)": 0.28, "r²SCAN-D4": 0.33, "B2GP-PLYP-D3(BJ)": 0.39, "CCSD(T)": 0.48}, {"member": "Mo(O2CH)3 (X = O2CH, formato)", "ωB97M-V": 1.18, "PBE0-D3(BJ)": 1.25, "r²SCAN-D4": 1.12, "B2GP-PLYP-D3(BJ)": 1.26}, {"member": "Mo(OAc)3 (X = OAc, acetato)", "ωB97M-V": 0.68, "PBE0-D3(BJ)": 0.73, "r²SCAN-D4": 0.59, "B2GP-PLYP-D3(BJ)": 0.74}, {"member": "Mo(acac)3 (X = acac, acetylacetonato)", "note": "In PBE0-D3(BJ), r²SCAN-D4 and B2GP-PLYP-D3(BJ) the vertical affinity is above the adiabatic one, by up to 0.27 eV in electronic energy, which a method's own lowest structures and states couldn't give. These are single points on ωB97X-D3(BJ)'s, so at least one of the two values is poor there. Its own record has more doubts.", "ωB97M-V": 0.39, "PBE0-D3(BJ)": 0.59, "r²SCAN-D4": 0.8, "B2GP-PLYP-D3(BJ)": 0.32}], "agreement": {"margin": 0.05, "all methods": {"on_each_member's_sign": {"agree": 13, "disagree": 1}, "on_each_pair's_order": {"agree": 78, "disagree": 5, "too_close_to_tell": 8}}, "PBE0-D3(BJ) against ωB97M-V": {"on_each_member's_sign": {"agree": 14, "disagree": 0}, "on_each_pair's_order": {"agree": 82, "disagree": 0, "too_close_to_tell": 9}, "mean_difference": -0.05, "mean_absolute_difference_as_percent_of_the_mean_size": 8.6, "mean_absolute_difference_in_changes_between_members_as_percent_of_their_mean_size": 11.8}, "r²SCAN-D4 against ωB97M-V": {"on_each_member's_sign": {"agree": 14, "disagree": 0}, "on_each_pair's_order": {"agree": 80, "disagree": 3, "too_close_to_tell": 8}, "mean_difference": -0.0693, "mean_absolute_difference_as_percent_of_the_mean_size": 11.6, "mean_absolute_difference_in_changes_between_members_as_percent_of_their_mean_size": 17.3}, "B2GP-PLYP-D3(BJ) against ωB97M-V": {"on_each_member's_sign": {"agree": 13, "disagree": 1}, "on_each_pair's_order": {"agree": 84, "disagree": 0, "too_close_to_tell": 7}, "mean_difference": -0.0736, "mean_absolute_difference_as_percent_of_the_mean_size": 11.6, "mean_absolute_difference_in_changes_between_members_as_percent_of_their_mean_size": 16.8}, "CCSD(T) against ωB97M-V": {"on_each_member's_sign": {"agree": 9, "disagree": 0}, "on_each_pair's_order": {"agree": 34, "disagree": 0, "too_close_to_tell": 2}, "mean_difference": 0.0278, "mean_absolute_difference_as_percent_of_the_mean_size": 6.3, "mean_absolute_difference_in_changes_between_members_as_percent_of_their_mean_size": 8.4}}}, {"quantity": "the peak of the total cross section for ionisation by electrons, in Å²", "methods_and_checks": ["The binary-encounter-Bethe (BEB) model, on PySCF's Hartree–Fock orbitals with its threshold moved to DFT's ionisation energy, or on G₀W₀'s levels from ωB97X-D3(BJ). Both have core potentials beyond Ne. On 1 measured peak cross section of a transition metal's compound, BEB on Hartree–Fock's levels is off by 0.30 Å² (2.0%), but that is too few to judge."], "members": [{"member": "Mo(allyl)3 (X = allyl, allyl)", "BEB on Hartree–Fock's levels": 28.0, "BEB on G₀W₀'s levels": 32.8}, {"member": "MoH3 (X = H)", "BEB on Hartree–Fock's levels": 6.81, "BEB on G₀W₀'s levels": 7.77}, {"member": "MoMe3 (X = Me)", "BEB on Hartree–Fock's levels": 14.8, "BEB on G₀W₀'s levels": 17.2}, {"member": "MoF3 (X = F)", "BEB on Hartree–Fock's levels": 6.95, "BEB on G₀W₀'s levels": 8.33}, {"member": "MoCl3 (X = Cl)", "BEB on Hartree–Fock's levels": 13.3, "BEB on G₀W₀'s levels": 15.2}, {"member": "MoBr3 (X = Br)", "BEB on Hartree–Fock's levels": 15.8, "BEB on G₀W₀'s levels": 18.0}, {"member": "MoI3 (X = I)", "BEB on Hartree–Fock's levels": 19.6, "BEB on G₀W₀'s levels": 22.1}, {"member": "Mo(NH2)3 (X = NH2, amido)", "BEB on Hartree–Fock's levels": 13.0, "BEB on G₀W₀'s levels": 15.5}, {"member": "Mo(NMe2)3 (X = NMe2, dimethylamido)", "BEB on Hartree–Fock's levels": 28.5, "BEB on G₀W₀'s levels": 33.8}, {"member": "Mo(OH)3 (X = OH, hydroxo)", "BEB on Hartree–Fock's levels": 9.79, "BEB on G₀W₀'s levels": 11.9}, {"member": "Mo(OMe)3 (X = OMe, methoxo)", "BEB on Hartree–Fock's levels": 17.6, "BEB on G₀W₀'s levels": 20.7}, {"member": "Mo(O2CH)3 (X = O2CH, formato)", "BEB on Hartree–Fock's levels": 16.6, "BEB on G₀W₀'s levels": 20.1}, {"member": "Mo(OAc)3 (X = OAc, acetato)", "BEB on Hartree–Fock's levels": 24.0, "BEB on G₀W₀'s levels": 29.0}, {"member": "Mo(acac)3 (X = acac, acetylacetonato)", "BEB on Hartree–Fock's levels": 46.8, "BEB on G₀W₀'s levels": 55.8}], "agreement": {"BEB on G₀W₀'s levels against BEB on Hartree–Fock's levels": {"on_each_member's_sign": {"agree": 14, "disagree": 0}, "on_each_pair's_order": {"agree": 90, "disagree": 1}, "mean_difference": 3.33, "mean_absolute_difference_as_percent_of_the_mean_size": 17.8, "mean_absolute_difference_in_changes_between_members_as_percent_of_their_mean_size": 19.5}}}, {"quantity": "the mean static electronic polarisability, in Å³", "methods_and_checks": ["ωB97M-V without its VV10 term, in PySCF, with all electrons in x2c-TZVPPall and diffuse functions. The polarisability is the electronic part alone, from the dipole in small static fields. The check that follows covers only the members that are marked as within it. On 16 measured polarisabilities (of hydrides, halides, three metallocenes and OsO4), ωB97M-V is off by a mean of 0.31 Å³ (3.6%), which passes the limit of 6% that was set beforehand, as do its trends."], "members": [{"member": "Mo(allyl)3 (X = allyl, allyl)", "ωB97M-V": 22.0}, {"member": "MoH3 (X = H)", "ωB97M-V": 7.57}, {"member": "MoMe3 (X = Me)", "ωB97M-V": 13.6}, {"member": "MoF3 (X = F)", "ωB97M-V": 5.41}, {"member": "MoCl3 (X = Cl)", "ωB97M-V": 12.4}, {"member": "MoBr3 (X = Br)", "ωB97M-V": 16.1}, {"member": "MoI3 (X = I)", "ωB97M-V": 23.0}, {"member": "Mo(NH2)3 (X = NH2, amido)", "ωB97M-V": 11.0}, {"member": "Mo(NMe2)3 (X = NMe2, dimethylamido)", "ωB97M-V": 23.4}, {"member": "Mo(OH)3 (X = OH, hydroxo)", "ωB97M-V": 8.04}, {"member": "Mo(OMe)3 (X = OMe, methoxo)", "ωB97M-V": 14.2}, {"member": "Mo(O2CH)3 (X = O2CH, formato)", "ωB97M-V": 12.5}, {"member": "Mo(OAc)3 (X = OAc, acetato)", "ωB97M-V": 18.5}, {"member": "Mo(acac)3 (X = acac, acetylacetonato)", "ωB97M-V": 38.0}]}]}